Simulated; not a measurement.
{"film": "amorphous In–Ga–Zn oxide (In:Ga:Zn = 5:1:3)", "defect": "one added H", "series": "Added H atoms in amorphous In–Ga–Zn oxide (In:Ga:Zn = 5:1:3), from site to site", "method": "Plane-wave PAW DFT in our DFT code, at the one k-point (¼, ¼, ¼) and at the film's own fixed lattice. r²SCAN found the structures, with the middle of a smooth cutoff at 330 eV in the searches and then at 540 eV. HSE06, DD-PBE0 and HISS are single points at those structures, at 510 eV. DD-PBE0 has 1/ε∞ = 0.255 of exact exchange, by the film's calculated ε∞, and HISS is a double range-separated hybrid. An even number of electrons was relaxed without spin, and then tested for a lower magnetic state in r²SCAN, but in the hybrids only at saddles with a narrow gap. \"HSE06, relaxed\" is no single point, but has each structure converged again in HSE06. At each charge DFT relaxed starting structures about the site, and for a full shell that stayed there a learned potential proposed more. The lowest form at the site was taken, which needn't be the lowest in the cell. Where hops were searched, it then settled, step by step, into any lower minimum that it reaches with its electrons kept, either over less than 0.2 eV or, if that minimum is no hop away, by a way no higher than its lowest hop. Values are for the settled form unless they say otherwise. H was searched throughout one sphere, of radius 3.5 Å about an O, so its forms lie at different places. At +1 it's a hydroxyl. At −1 it was searched as H⁻ on metal, and separately as a hydroxyl beside two electrons that metals trap within 4.2 Å of the H, and a level takes the lower of those in each method unless it says otherwise. That second search mostly began by drawing two metals together as the O between them made way. It had no learned potential, hops or settling, so how fast its form arises is unknown, and charge 0 wasn't started from it. A hop moves an O or H by over 1.5 Å to another site, or changes what an H is bonded to. It keeps any trapped electrons at every minimum and saddle on its way, and in r²SCAN has a barrier back of at least 0.15 eV. Its barrier is r²SCAN's highest saddle over the start, with no zero-point energy or correction for images. Where it has several, those within 0.1 eV of that one were tested too, and some lower ones, as where its prefactor is large. Its rate adds the waiting time over any of them that lengthens the wait by a quarter or more in some method. An untested one may still be the slowest. A rate is along that one way, and counts no time in any minimum but the start. A hop's end may fall further. A single hop may be undone, so these aren't the activation energies of diffusion. Climbing-image nudged elastic bands (NEBs) ran towards the likeliest neighbouring minima. A saddle was sought at each hump, and any that converged was relaxed down both sides, until saddles, or NEBs with no hump, joined the two ends, or a few rounds had run. The lowest hops found are given, with each sort of end in turn. Rates are from harmonic transition-state theory with quantum modes and no thermal expansion, times Skodje and Truhlar's tunnelling factor for a parabolic barrier. A prefactor is one saddle's rate divided by exp(−barrier/kT), so it includes the zero-point energy, which the barrier leaves out. Every method's rate has r²SCAN's prefactor, in which any other mode within 15 cm⁻¹ of zero counts as 15. The modes are the whole cell's, at the lower cutoff. Structures and charges are r²SCAN's. In, Ga and Zn count as bonded to O within 2.65, 2.35 and 2.5 Å, and to H within 2.45, 2.2 and 2.25. A bond to O is broken or made if it passes that by 0.15 Å on both sides. Coordinates are in Å from the O, the vacant site, the H or the middle of two H.", "film's_making": "The film is modelled by 6 cubic, periodic and stoichiometric cells of 168 atoms, with no surface and no hydrogen of their own. A learned potential cooled each from a melt, at 10 K/ps from 1,900 to 700 K, at no pressure. 2 more of this film's cells were dropped for beginning to crystallise. r²SCAN relaxed the cells to zero pressure, though a cube keeps a shear stress of about 1 GPa, and aged them: it put a vacancy (neutral, and +2) or a proton at each O, or a hydride beside each metal atom, relaxed, undid that and relaxed again, and kept any form that was over 0.04 eV lower with no O–O or metal–metal bond. A wider search can still find lower ones. A sputtered or ALD film isn't made so, and its structure may differ.", "known_errors": "At 34 sites r²SCAN's search was repeated with twice the effort and another seed. Of their 50 lowest barriers, 37 stayed within 0.05 eV. The rest moved by a median of 24%, and three several-fold, mostly as the defect began in another form. At the full cutoff and with opposite finite differences, 12 hops' r²SCAN prefactors moved by 0.08 of a decade (root mean square; 20%), but the harmonic approximation itself wasn't tested. Converged again in cells eight times as large, in r²SCAN at the lower cutoff, 61 barriers moved by 0.10 eV (root mean square; 12% of their mean), and most where the defect rearranges the film widely. Nine more had saddles whose filled level lay over r²SCAN's conduction edge or within 0.3 eV of it, and at least four of those ionised. Even with their electrons kept at the defect, the nine fell by 25% on average (17% in HSE06 at those structures), and two by over 75%. At the same structures, 31 r²SCAN barriers differed in VASP by 0.05 eV (root mean square; 6%). Against the RPA at the same structures, 36 barriers of defects with H were on average 12% lower in r²SCAN, and 7 to 8% in HSE06 and DD-PBE0, while HISS's scattered by 12%. For 24 of bare vacancies, the root mean square difference was 5% in HSE06 and DD-PBE0, 10% in r²SCAN and 14% in HISS. ", "lab_check": "We found no measurement of single hops in a film, or of H⁻'s, so only H⁺'s long-range diffusion was tested. For H⁺ in crystalline In₂O₃, HSE06's diffusivity at 450 °C was 6 times the measured one, within our bar of 30 times, but its activation energy was 44% (0.21 eV) too high, which misses our bar of 25%. In amorphous InGaZnO₄, HSE06's diffusivity (a geometric mean of eight cells) was off from four measured ones by a factor of 12 (from the logarithms' root mean square), within the bar of 30, being about 12 times too low at 100 °C and 19 times too high at 400. Its activation energy was 54% (0.44 eV) over the slope through those four, which misses the bar of 25%, and the other methods' were 46 to 68% over. The search was widened after the first comparison, in which HSE06 had a factor of 14 and 61%. The four are from one study, by way of a later paper's figure, of films rich in H whose ratio we took to be 1:1:1, and don't lie on one line: deuterium's slope up to 200 °C is 0.89 eV, and H's from 300 °C is 1.29. In crystalline ZnO, where we set no bar as measured slopes disagree, HSE06's diffusivity at 300 °C was about 85 times two measured ones, which traps may lower. Models of films' anneals and transistors' drift that were built on like calculations have missed their tests against measurements.", "cell": {"atoms": "In40 Ga8 Zn24 O96", "side_Å": 12.96, "film's_density_g/cm³": 6.31}, "site": "cell 3, site 114, an O that was chosen at random, apart from its cell's others", "charges": [{"charge": "+1", "start": {"hydrogen_is": "a hydroxyl", "hydrogen": [{"nearest_O_Å": 0.983, "next_O_Å": 1.88, "between_those_O_Å": 2.72, "nearest_O's_metals": "In at 2.18 Å (6 O), In at 2.20 Å (5 O), Zn at 2.33 Å (5 O)", "Bader_charge_e": 0.6}]}, "search": "16 relaxations at neighbouring places, 22 NEBs and 25 saddles", "hops": [{"hop": "the proton moves to another O", "saddles_on_the_way": 1, "H_moves_Å": [1.62], "film's_change": {"furthest_move": "O by 0.68 Å", "move_over_0.5_Å": "2 O", "bonds_broken": "1 In–O", "bonds_made": "1 Ga–O"}, "saddle": {"its_unstable_mode_moves_most": "H", "hydrogen": [{"nearest_O_Å": 1.247, "next_O_Å": 1.25, "between_those_O_Å": 2.45, "nearest_O's_metals": "Zn at 1.91 Å (4 O), In at 2.14 Å (5 O), Zn at 2.23 Å (5 O)", "Bader_charge_e": 0.6}], "atoms_within_3.5_Å_of_the_moving_H_xyz": "H 0.00 0.00 0.00; O -0.44 -0.88 0.76; O 0.29 0.58 -1.07; Zn -0.89 -1.34 -1.37; Zn -0.56 -0.24 2.56; In 2.12 -0.39 -1.54; O 0.87 -2.16 -1.28; O 2.70 -0.81 0.53; In 0.79 -2.63 0.88; O -0.07 2.86 0.89; In 0.04 2.60 -1.78; In -2.13 2.23 0.66; O 1.00 0.96 2.99; O -1.70 1.39 2.51; O -3.36 0.57 -0.03; O -1.96 -0.60 -2.80", "imaginary_wavenumber_cm⁻¹": 1194}, "end": {"hydrogen_is": "a hydroxyl", "hydrogen": [{"nearest_O_Å": 0.978, "next_O_Å": 2.2, "between_those_O_Å": 2.96, "nearest_O's_metals": "Zn at 1.95 Å (4 O), In at 2.15 Å (5 O), Zn at 2.35 Å (5 O)", "Bader_charge_e": 0.59}]}, "end_over_the_start_eV": {"r²SCAN": 0.59, "HSE06": 0.63, "DD-PBE0": 0.63, "HISS": 0.7, "HSE06, relaxed": 0.62}, "barrier_eV": {"r²SCAN": 0.93, "HSE06": 1.01, "DD-PBE0": 1.03, "HISS": 1.17, "HSE06, relaxed": 1.0}, "barrier's_range_across_methods": {"eV": 0.24, "percent_of_their_mean": 23}, "zero-point_change_eV": -0.14, "rates": {"100 °C": {"prefactor_THz": 390.0, "log10_of_the_rate_per_second": {"r²SCAN": 2.1, "HSE06": 0.9, "DD-PBE0": 0.7, "HISS": -1.2, "HSE06, relaxed": 1.1}, "range_in_decades": 3.3, "H's_rate_over_D's": 6.1}, "250 °C": {"prefactor_THz": 78.0, "log10_of_the_rate_per_second": {"r²SCAN": 5.0, "HSE06": 4.1, "DD-PBE0": 4.0, "HISS": 2.7, "HSE06, relaxed": 4.3}, "range_in_decades": 2.3, "H's_rate_over_D's": 3.4}, "400 °C": {"prefactor_THz": 37.0, "log10_of_the_rate_per_second": {"r²SCAN": 6.6, "HSE06": 6.0, "DD-PBE0": 5.9, "HISS": 4.8, "HSE06, relaxed": 6.1}, "range_in_decades": 1.8, "H's_rate_over_D's": 2.6}}}, {"hop": "the proton moves to another O", "saddles_on_the_way": 1, "H_moves_Å": [1.41], "film's_change": {"furthest_move": "O by 0.89 Å", "move_over_0.5_Å": "3 O", "bonds_broken": "2 In–O", "bonds_made": "1 In–O and 1 Ga–O"}, "saddle": {"its_unstable_mode_moves_most": "H", "hydrogen": [{"nearest_O_Å": 1.203, "next_O_Å": 1.31, "between_those_O_Å": 2.44, "nearest_O's_metals": "In at 2.13 Å (6 O), In at 2.16 Å (5 O), Zn at 2.21 Å (5 O)", "Bader_charge_e": 0.59}], "atoms_within_3.5_Å_of_the_moving_H_xyz": "H 0.00 0.00 0.00; O -0.55 0.38 -1.00; O 0.84 -0.80 0.62; In 1.08 -0.76 -1.75; Zn -1.92 -1.34 -1.11; O -0.27 -2.42 -1.29; O -2.09 -1.60 0.94; In 1.89 0.19 2.17; O -1.06 2.55 0.88; Zn -1.61 -0.56 2.49; In -0.34 -2.90 0.88; In -0.97 2.34 -1.81; O -0.09 0.64 3.05; O 2.37 1.99 1.01", "imaginary_wavenumber_cm⁻¹": 1246}, "end": {"hydrogen_is": "a hydroxyl", "hydrogen": [{"nearest_O_Å": 0.972, "next_O_Å": 2.45, "between_those_O_Å": 2.89, "nearest_O's_metals": "In at 2.17 Å (6 O), In at 2.25 Å (6 O)", "Bader_charge_e": 0.57}]}, "end_over_the_start_eV": {"r²SCAN": 0.15, "HSE06": 0.17, "DD-PBE0": 0.17, "HISS": 0.18, "HSE06, relaxed": 0.17}, "barrier_eV": {"r²SCAN": 0.96, "HSE06": 1.0, "DD-PBE0": 1.01, "HISS": 1.06, "HSE06, relaxed": 1.01}, "barrier's_range_across_methods": {"eV": 0.1, "percent_of_their_mean": 10}, "zero-point_change_eV": -0.13, "rates": {"100 °C": {"prefactor_THz": 1700.0, "log10_of_the_rate_per_second": {"r²SCAN": 2.3, "HSE06": 1.7, "DD-PBE0": 1.6, "HISS": 0.9, "HSE06, relaxed": 1.6}, "range_in_decades": 1.4, "H's_rate_over_D's": 7.0}, "250 °C": {"prefactor_THz": 320.0, "log10_of_the_rate_per_second": {"r²SCAN": 5.3, "HSE06": 4.9, "DD-PBE0": 4.8, "HISS": 4.3, "HSE06, relaxed": 4.8}, "range_in_decades": 1.0, "H's_rate_over_D's": 3.4}, "400 °C": {"prefactor_THz": 150.0, "log10_of_the_rate_per_second": {"r²SCAN": 7.0, "HSE06": 6.7, "DD-PBE0": 6.6, "HISS": 6.2, "HSE06, relaxed": 6.7}, "range_in_decades": 0.8, "H's_rate_over_D's": 2.5}}}, {"hop": "the proton moves to another O", "saddles_on_the_way": 2, "H_moves_Å": [3.93], "film's_change": {"furthest_move": "O by 0.52 Å", "move_over_0.5_Å": "1 O", "bonds_broken": "1 In–O", "bonds_made": "1 Ga–O"}, "saddle": {"its_unstable_mode_moves_most": "H", "hydrogen": [{"nearest_O_Å": 1.225, "next_O_Å": 1.23, "between_those_O_Å": 2.46, "nearest_O's_metals": "Zn at 2.04 Å (4 O), In at 2.12 Å (5 O), In at 2.29 Å (5 O)", "Bader_charge_e": 0.58}], "atoms_within_3.5_Å_of_the_moving_H_xyz": "H 0.00 0.00 0.00; O 0.24 -0.54 -1.08; O -0.29 0.54 1.07; In -1.65 0.35 -1.43; In 1.54 -0.34 1.60; Zn -1.63 -1.09 1.65; Zn 2.07 0.22 -1.57; O 2.40 1.21 0.07; O 0.10 -2.08 1.73; O -0.80 2.25 -1.30; O -2.72 -0.52 0.09; In -0.72 2.65 0.90; In 0.74 -2.22 -2.54", "imaginary_wavenumber_cm⁻¹": 984}, "end": {"hydrogen_is": "a hydroxyl", "hydrogen": [{"nearest_O_Å": 0.979, "next_O_Å": 2.0, "between_those_O_Å": 2.96, "nearest_O's_metals": "In at 2.14 Å (5 O), In at 2.24 Å (5 O), Zn at 2.26 Å (4 O)", "Bader_charge_e": 0.58}]}, "end_over_the_start_eV": {"r²SCAN": 0.5, "HSE06": 0.53, "DD-PBE0": 0.53, "HISS": 0.59, "HSE06, relaxed": 0.51}, "barrier_eV": {"r²SCAN": 0.99, "HSE06": 1.01, "DD-PBE0": 1.03, "HISS": 1.13, "HSE06, relaxed": 1.01}, "barrier's_range_across_methods": {"eV": 0.14, "percent_of_their_mean": 13}, "zero-point_change_eV": -0.11, "rates": {"100 °C": {"prefactor_THz": 54.0, "log10_of_the_rate_per_second": {"r²SCAN": 0.3, "HSE06": 0.0, "DD-PBE0": -0.1, "HISS": -1.5, "HSE06, relaxed": 0.1}, "range_in_decades": 1.9, "H's_rate_over_D's": 4.5}, "250 °C": {"prefactor_THz": 16.0, "log10_of_the_rate_per_second": {"r²SCAN": 3.6, "HSE06": 3.4, "DD-PBE0": 3.3, "HISS": 2.3, "HSE06, relaxed": 3.5}, "range_in_decades": 1.3, "H's_rate_over_D's": 2.9}, "400 °C": {"prefactor_THz": 8.4, "log10_of_the_rate_per_second": {"r²SCAN": 5.5, "HSE06": 5.3, "DD-PBE0": 5.2, "HISS": 4.5, "HSE06, relaxed": 5.4}, "range_in_decades": 1.0, "H's_rate_over_D's": 2.3}}}]}, {"charge": "−1", "start": {"hydrogen_is": "H on metal", "hydrogen": [{"nearest_O_Å": 2.436, "its_metals": "Zn at 1.68 Å (4 O), In at 1.74 Å (4 O)", "Bader_charge_e": -0.4}]}, "search": "22 relaxations at neighbouring places, 15 NEBs and 20 saddles", "ionising": "It can give electrons to the conduction band, as it becomes a hydroxyl. In r²SCAN the lowest such way found has its top 0.59 eV over the start. That is only an upper bound, and has no rate, since the band lies well over its true edge at this k-point.", "hops": [{"hop": "H moves among the metals", "saddles_on_the_way": 1, "H_moves_Å": [1.94], "film's_change": {"furthest_move": "O by 1.28 Å", "move_over_0.5_Å": "3 O", "bonds_broken": "1 In–O and 2 Zn–O", "bonds_made": "2 In–O"}, "saddle": {"its_unstable_mode_moves_most": "O", "hydrogen": [{"nearest_O_Å": 2.353, "its_metals": "Zn at 1.63 Å (3 O), Zn at 1.99 Å (4 O), In at 2.34 Å (6 O), In at 2.42 Å (5 O)", "Bader_charge_e": -0.43}], "moving_O's_metals": "Zn at 1.99 Å (4 O), In at 2.08 Å (5 O), In at 2.09 Å (5 O)", "atoms_within_3.5_Å_of_the_moving_O_xyz": "O 0.00 0.00 0.00; Zn 1.40 1.40 -0.06; In -2.05 -0.05 0.40; In 1.10 -1.61 -0.75; H 0.60 1.51 1.76; Zn 0.80 0.03 2.41; O 2.49 -0.05 -0.91; O -1.67 -2.14 1.01; O -2.36 0.15 -1.77; O 1.52 -1.71 2.05; O 0.88 2.12 -2.07; In -1.07 1.50 -2.55; O -2.07 1.68 1.69; O -0.38 -2.28 -2.18; Zn 0.06 -2.94 1.75; O -1.41 3.01 -0.98", "imaginary_wavenumber_cm⁻¹": 44}, "end": {"hydrogen_is": "H on metal", "hydrogen": [{"nearest_O_Å": 2.558, "its_metals": "Zn at 1.61 Å (3 O), Zn at 1.71 Å (3 O)", "Bader_charge_e": -0.42}]}, "end_over_the_start_eV": {"r²SCAN": 0.15, "HSE06": 0.32, "DD-PBE0": 0.32, "HISS": 0.44}, "barrier_eV": {"r²SCAN": 0.34, "HSE06": 0.45, "DD-PBE0": 0.46, "HISS": 0.6, "HSE06, relaxed": 0.47}, "barrier's_range_across_methods": {"eV": 0.26, "percent_of_their_mean": 56}, "zero-point_change_eV": -0.07, "rates": {"100 °C": {"prefactor_THz": 73.0, "log10_of_the_rate_per_second": {"r²SCAN": 9.3, "HSE06": 7.7, "DD-PBE0": 7.7, "HISS": 5.8, "HSE06, relaxed": 7.5}, "range_in_decades": 3.5, "H's_rate_over_D's": 1.3}, "250 °C": {"prefactor_THz": 52.0, "log10_of_the_rate_per_second": {"r²SCAN": 10.5, "HSE06": 9.3, "DD-PBE0": 9.3, "HISS": 8.0, "HSE06, relaxed": 9.2}, "range_in_decades": 2.5, "H's_rate_over_D's": 1.2}, "400 °C": {"prefactor_THz": 43.0, "log10_of_the_rate_per_second": {"r²SCAN": 11.1, "HSE06": 10.2, "DD-PBE0": 10.2, "HISS": 9.2, "HSE06, relaxed": 10.1}, "range_in_decades": 1.9, "H's_rate_over_D's": 1.1}}, "notes": ["At the end, relaxing in HSE06 led to another structure, with a move of 0.7 Å, so that has no value."]}, {"hop": "H moves among the metals", "saddles_on_the_way": 1, "H_moves_Å": [2.69], "film's_change": {"furthest_move": "O by 1.31 Å", "move_over_0.5_Å": "5 O and 1 Zn", "bonds_broken": "1 In–O and 2 Zn–O", "bonds_made": "3 In–O"}, "saddle": {"its_unstable_mode_moves_most": "H", "hydrogen": [{"nearest_O_Å": 2.277, "its_metals": "Zn at 1.60 Å (3 O), In at 2.08 Å (5 O), Zn at 2.16 Å (4 O)", "Bader_charge_e": -0.45}], "atoms_within_3.5_Å_of_the_moving_H_xyz": "H 0.00 0.00 0.00; Zn 0.99 -0.46 1.17; In -1.48 -0.27 -1.44; Zn -0.09 2.08 -0.55; O 0.33 0.81 -2.10; O -1.89 1.28 0.09; Zn 1.63 -0.59 -1.65; O 1.88 -1.83 0.08; O -0.23 -1.90 1.81; O 1.95 0.85 2.05; In -1.23 1.65 2.36; O -2.60 -1.69 -0.48; O 0.05 3.03 1.19; In -2.39 -1.91 1.65", "imaginary_wavenumber_cm⁻¹": 155}, "end": {"hydrogen_is": "H on metal", "hydrogen": [{"nearest_O_Å": 2.492, "its_metals": "Zn at 1.76 Å (3 O), Zn at 1.85 Å (3 O), In at 2.12 Å (5 O)", "Bader_charge_e": -0.5}]}, "end_over_the_start_eV": {"r²SCAN": -0.14, "HSE06": -0.02, "DD-PBE0": -0.02, "HISS": 0.11, "HSE06, relaxed": -0.01}, "barrier_eV": {"r²SCAN": 0.52, "HSE06": 0.67, "DD-PBE0": 0.67, "HISS": 0.84, "HSE06, relaxed": 0.66}, "barrier's_range_across_methods": {"eV": 0.33, "percent_of_their_mean": 48}, "zero-point_change_eV": -0.09, "rates": {"100 °C": {"prefactor_THz": 550.0, "log10_of_the_rate_per_second": {"r²SCAN": 7.7, "HSE06": 5.7, "DD-PBE0": 5.6, "HISS": 3.3, "HSE06, relaxed": 5.8}, "range_in_decades": 4.4, "H's_rate_over_D's": 1.4}, "250 °C": {"prefactor_THz": 370.0, "log10_of_the_rate_per_second": {"r²SCAN": 9.6, "HSE06": 8.1, "DD-PBE0": 8.1, "HISS": 6.4, "HSE06, relaxed": 8.2}, "range_in_decades": 3.1, "H's_rate_over_D's": 1.3}, "400 °C": {"prefactor_THz": 310.0, "log10_of_the_rate_per_second": {"r²SCAN": 10.6, "HSE06": 9.5, "DD-PBE0": 9.4, "HISS": 8.2, "HSE06, relaxed": 9.5}, "range_in_decades": 2.4, "H's_rate_over_D's": 1.2}}}]}], "note_on_the_runs": "A run of rough relaxations has up to four, with the time of all and the steps of the longest.", "run_times": ["rough r²SCAN relaxations of a search, in our DFT code, 10 runs (169 atoms): 130 to 774 s each on 8 vCPUs (AMD EPYC).", "rough r²SCAN bands, with their saddles and descents, in our DFT code, 37 runs (169 atoms): 202 to 1,607 s each on 8 vCPUs (AMD EPYC, Intel Xeon).", "r²SCAN saddle search and single point, in our DFT code, 6 runs (169 atoms): 192 to 559 s each on 8 vCPUs (AMD EPYC, Intel Xeon).", "single points in HSE06, DD-PBE0, HISS, with the search for lower states, in our DFT code (169 atoms): 43 s on one H100.", "HSE06 saddle search and single point, in our DFT code, 5 runs (169 atoms): 27 to 31 s each on one H200.", "r²SCAN relaxation and single point, in our DFT code, 5 runs (169 atoms): 157 to 261 s each on 8 vCPUs (AMD EPYC, Intel Xeon).", "single points in HSE06, DD-PBE0, HISS, with the search for lower states, in our DFT code, 9 runs (169 atoms): 37 to 42 s each on one H200.", "HSE06 relaxation and single point, in our DFT code, 5 runs (169 atoms): 21 to 23 s each on one H200.", "the whole cell's rough r²SCAN force constants, by finite differences, in our DFT code, 7 runs (169 atoms): 165 to 189 s each on one H200."]}